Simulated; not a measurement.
{"formula": "Ba3P4O13", "space_group": "P-1", "property": "spin–orbit splittings at the band edges", "method": {"name": "r²SCAN with spin–orbit coupling", "program": "dft", "known_error": "In our tests on 11 semiconductors with no atom heavier than tellurium, r²SCAN's split-off energies were typically 5% under the measured ones (in Carrier and Wei, arXiv:cond-mat/0403409), while its gaps are usually too narrow, and its spin splittings have had only one test against measurement (Sakano et al., arXiv:1205.3005)."}, "notes": ["The bands, and so the gap, were made self-consistent with spin–orbit coupling, with no atom moved.", "The crystal has an inversion, which with time reversal keeps every level twofold, so no band's spins are split.", "The remaining notes are on the crystal's structure and ground state.", "The gap in r²SCAN is typically 20 to 30% too narrow, by our tests."], "values": {"r²SCAN_gap_without_the_coupling_eV": 6.02, "r²SCAN_gap_with_the_coupling_eV": 6.02, "valence_top_at": "Γ", "conduction_bottom_at": "Γ", "valence_spin_splitting_meV": 0, "valence_spin_splitting_coefficient_α_eV_Å": 0, "conduction_spin_splitting_meV": 0, "conduction_spin_splitting_coefficient_α_eV_Å": 0}, "structure": {"cell": {"a": 7.592, "b": 8.655, "c": 10.611, "alpha": 108.08, "beta": 104.58, "gamma": 102.47}, "sites": [["Ba", "1a", 0, 0, 0], ["Ba", "1f", 0.5, 0, 0.5], ["Ba", "2i", 0.1327, 0.221, 0.7287], ["Ba", "2i", 0.3492, 0.7695, 0.7707], ["P", "2i", 0.1626, 0.5413, 0.366], ["P", "2i", 0.1741, 0.2047, 0.3641], ["P", "2i", 0.3418, 0.8191, 0.1453], ["P", "2i", 0.3481, 0.4802, 0.1355], ["O", "2i", 0.0314, 0.8847, 0.7408], ["O", "2i", 0.0383, 0.5155, 0.7338], ["O", "2i", 0.1925, 0.4091, 0.439], ["O", "2i", 0.2021, 0.8363, 0.224], ["O", "2i", 0.2051, 0.1439, 0.4851], ["O", "2i", 0.2153, 0.3074, 0.0318], ["O", "2i", 0.2303, 0.715, 0.483], ["O", "2i", 0.3011, 0.6136, 0.0688], ["O", "2i", 0.3112, 0.5418, 0.283], ["O", "2i", 0.3114, 0.8841, 0.0267], ["O", "2i", 0.3245, 0.2027, 0.2947], ["O", "2i", 0.4421, 0.4983, 0.8221], ["O", "2i", 0.4489, 0.1035, 0.7558]], "relaxed_in": "r²SCAN", "starting_structure": "a measured one from the Crystallography Open Database"}, "ground_state": {"method": "r²SCAN", "program": "dft", "energy_above_hull_meV_per_atom": 1, "magnetic_order": "none"}, "notes_on_the_results": {"notes": ["Without the coupling, neither edge is a threefold level that lies clear of the other bands, so no split-off energy is given."]}, "run_times": {"this_property": ["r²SCAN+SOC single point with band energies (40 atoms, 18 k-points, with a search for the band edges over many further k-points): 47 s on 16 vCPUs (AMD EPYC)."]}}